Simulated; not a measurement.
{"formula": "Rb2KAs2", "space_group": "C2/c", "property": "relaxed structure and formation energy", "method": {"name": "r²SCAN+rVV10", "program": "dft", "known_error": "On compounds with a large volume per atom in our tests, it missed measured formation enthalpies by 0.06 eV per atom and volumes by 1.7% on average. Its competing phases and elements may have used any of our builds. Put on one zero, their energies agreed within 0.13 meV per atom in nine of ten, but about one magnetic run in fifty ended in another state."}, "notes": ["A learned potential took the relaxation's first steps, and DFT finished it. No distortion of lower symmetry was looked for, except any that an order of spins or orbitals brings, so the crystal may be unstable against one.", "The hull is built from a list of measured and predicted phases of these elements, in the same method. Most of those were relaxed by a learned potential and then loosely by DFT, which in a few left the potential's cell as it was.", "The formation energy is relative to bcc Rb, bcc K and grey As.", "Our list of phases has no other structure of this formula, so none was compared."], "caution": "Some of these results are doubtful; see the notes after them.", "values": {"formation_energy_eV_per_atom": -0.479, "energy_above_hull_meV_per_atom": 65, "cohesive_energy_eV_per_atom": 2.22, "band_gap_eV": 0.0, "states_at_fermi_level_per_eV_per_atom": 0.64, "unenhanced_sommerfeld_coefficient_mJ_per_K2_per_mol_of_atoms": 1.51, "density_g_per_cm3": 3.29, "volume_Å3_per_atom": 36.32, "magnetic_order": "ferromagnetic", "kind_of_order_is_decided_in_this_method": false, "net_moment_μB_per_formula_unit": 1.0, "dimensions_of_bonding": 3, "is_polar": false, "nearest_neighbours_Å": {"As–As": 2.4, "K–As": 3.37, "Rb–As": 3.53}, "neighbours": {"Rb": "6 As at 3.53 to 3.75 Å", "K": "4 As (2 at 3.37 and 2 at 3.42 Å) [KAs₄, with angles of 81, 104, 105 and 173°]", "As": "1 As at 2.40 Å, 2 K at 3.37 and 3.42 Å and 6 Rb at 3.53 to 3.75 Å"}, "shortest_distances_of_other_pairs_Å": {"Rb–K": 3.83}, "lowest_mixture_of_other_formulas": [{"formula": "Rb5As4", "space_group": "C2/m", "share_of_atoms": 0.72, "formation_energy_eV_per_atom": -0.565, "structure_is_by_analogy": true}, {"formula": "K3As", "space_group": "P6_3/mmc", "share_of_atoms": 0.229, "formation_energy_eV_per_atom": -0.468, "structure_is_from": "the Materials Project"}, {"formula": "K5As4", "space_group": "C2/m", "share_of_atoms": 0.051, "formation_energy_eV_per_atom": -0.586, "structure_is_from": "the Materials Project"}], "energy_above_that_mixture_meV_per_atom": 65}, "structure": {"cell": {"a": 11.93, "b": 6.52, "c": 9.641, "beta": 104.38}, "sites": [["Rb", "8f", 0.1519, 0.1695, 0.1449], ["K", "4e", 0, 0.6408, 0.25], ["As", "8f", 0.1582, 0.3252, 0.4996]], "relaxed_in": "r²SCAN+rVV10", "before_relaxation": {"source": "a calculated one from the Alexandria database", "space_group": "C2/c", "cell": {"a": 12.176, "b": 6.847, "c": 9.633, "beta": 102.81}, "sites": [["Rb", "8f", 0.1517, 0.1527, 0.1463], ["K", "4e", 0, 0.6099, 0.25], ["As", "8f", 0.1611, 0.329, 0.504]]}}, "notes_on_the_results": {"notes": ["The states at the Fermi level are averaged over about 0.1 eV. Its bands overlap so little that this average may be what gives it most of them, so they and the Sommerfeld coefficient are only rough.", "The magnetic order is undecided, since the lowest states are too close to rank with confidence. DFT often gives a metal weak moments that the real one lacks, so this one's may not be real.", "Any gap is under 0.05 eV, as the valence and conduction bands touch or nearly do."]}, "run_times": {"relaxation_and_ground_state": ["The learned potential PET-MAD, first guess at the structure, which DFT may not use (10 atoms): 19 s on 4 vCPUs (Intel Xeon).", "r²SCAN+rVV10 single point, 2 runs (10 atoms): 18 s (98 k-points, light settings) and 40 s (30 k-points, spin-polarised) on 4 vCPUs (Intel Xeon).", "r²SCAN+rVV10 single point, 14 runs (spin-polarised, light settings): from 5 s (10 atoms, 96 k-points) to 39 s (40 atoms, 48 k-points) on 16 vCPUs, summing to 4.2 min.", "r²SCAN+rVV10 relaxation, 6 runs (spin-polarised): from 15 s (10 atoms, 240 k-points, 2 steps) to 11 min (40 atoms, 30 k-points, 9 steps) on 16 vCPUs, summing to 18 min.", "r²SCAN+rVV10 single point with band energies, 2 runs (10 atoms, 288 k-points, spin-polarised): 15 s (bands at 18 k-points) and 49 s (bands at 180 k-points) on 16 vCPUs.", "Together these used 6.3 vCPU-hours."]}}